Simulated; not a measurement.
{"formula": "Sc6PS5", "space_group": "C2/m", "property": "plasma frequency and Fermi velocity", "method": {"name": "r²SCAN", "program": "The DFT code and BoltzTraP2 26.3.1", "known_error": "In our tests on 28 metals, its plasma frequencies missed the measured ones by 13% in the median and were mostly too high, most of all in the magnets Fe and FeSn, at 1.7 and 2.6 times the measured."}, "notes": ["BoltzTraP2 interpolated the bands from 1957 irreducible k-points. The sums over the Fermi surface are at 300 K, without spin–orbit coupling. The plasma frequency is Drude's, unscreened. All electrons are taken to have one mean free path λ, which isn't calculated. Correlations that make electrons heavier are left out."], "structure": {"cell": {"a": 6.404, "b": 11.103, "c": 6.416, "beta": 109.43}, "sites": [["Sc", "4i", 0.2436, 0, 0.7587], ["Sc", "8j", 0.2429, 0.162, 0.2432], ["P", "2a", 0, 0, 0], ["S", "2d", 0, 0.5, 0.5], ["S", "4g", 0, 0.3333, 0], ["S", "4h", 0, 0.1686, 0.5]], "relaxed_in": "r²SCAN", "starting_structure": "a calculated one from the Alexandria database"}, "values": {"plasma_frequency_eV": 4.24, "rms_fermi_velocity_1e5_m_per_s": 5.35, "resistivity_times_mean_free_path_1e-16_ohm_m2": 15.6, "lowest_plasma_frequency_eV": 3.64, "highest_plasma_frequency_eV": 4.62, "resistivity_times_mean_free_path_along_best_axis_1e-16_ohm_m2": 13.5, "resistivity_times_mean_free_path_along_worst_axis_1e-16_ohm_m2": 19.8}, "ground_state": {"method": "r²SCAN", "program": "dft", "energy_above_hull_meV_per_atom": 1, "magnetic_order": "none"}, "notes_on_the_results": {"notes": ["The plasma frequency is 4.62 eV at 19° from the normal to the bc plane, 4.41 along b and 3.64 at 19° from c, with a root mean square of 4.24. On their own k-mesh, these sums have 0.43 states per eV and atom at the Fermi level.", "The resistivity times λ is 13.5 × 10⁻¹⁶ Ω m² at 20° from the normal to the bc plane, 14.7 along b and 19.8 at 20° from c, with a harmonic mean of 15.6."]}, "run_times": {"this_property": ["r²SCAN single point with band energies, 8 runs (12 atoms, 6×6×6 k-mesh): from 10 s (bands at 109 k-points) to 27 s (bands at 978 k-points) on 16 vCPUs (AMD EPYC), summing to 2.5 min.", "BoltzTraP2, band interpolation and Boltzmann transport, 4 runs (12 atoms, 7 bands): from 7 s (109 irreducible k-points) to 29 s (1,957 irreducible k-points) on 4 vCPUs (AMD EPYC), summing to 56 s.", "Together these used 44 vCPU-minutes."]}}